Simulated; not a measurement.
{"formula": "BaTiO3", "space_group": "R3m", "property": "point defect", "of": {"defect": "Co on Ba's site"}, "method": {"name": "r²SCAN supercell at one k-point, searched from several starting structures in PBEsol, relaxed in VASP, given its energies by single points in our DFT code, corrected for its size, and set against HSE06's band edges", "program": "VASP 6.6.1 for the supercells' structures, with our DFT code for their energies, our DFT code for the band edges and the permittivity, and pydefect 0.10.1 for the correction", "known_error": "Twenty-nine levels of Ti to Cu, nearly all in tetrahedral semiconductors, were 0.2 eV from measured ones on average, but both in gaps of over 3.5 eV were 0.8 too high; formation energies were 0.5 eV off for Schottky and Frenkel pairs, nearly all in halides, and a like calculation of neutral oxygen vacancies was 0.8 eV off. This method failed a later check on 3d metals on a host atom's site, though it would have passed without the cases in Ge. It missed 8 of 35 measured levels, and we allowed at most a fifth. With each missed one put at a band edge, it was off by 19% of the gap on average, and a guess of mid-gap by 23%. That leaves out 10 more, which it hadn't been run for. Of the 19 in hosts other than Ge it missed 1, and was off by 10%, against that guess's 24%. All those tests but the oxygen vacancies' had VASP's energies for the supercells, and not our DFT code's. The cells weren't relaxed again in our DFT code, which would usually change the energies only slightly. A capture's relaxation and emission peak are more sensitive to that."}, "notes": ["Charges from +3 to −1 were calculated, in a supercell of 60 atoms whose images lie 9.8 Å apart. There, at one mean-value k-point, away from Γ, VASP relaxed 45 defect structures with PBEsol, and then, with r²SCAN, the best at each charge that the defect held. A relaxation stops, often at its first step in the second functional, once it is predicted to gain under 4 meV more in the first or 8 meV in the second, and that gain is counted. One that runs out of steps may have up to 50 meV left. The size correction (after Kumagai and Oba) uses a static permittivity of 24 to 46 by axis.", "Where Co has a partly filled d or f shell, its levels are less sure, since r²SCAN misplaces such a shell.", "The remaining notes are on the crystal's structure and ground state.", "The gap in r²SCAN is typically 20 to 30% too narrow, by our tests."], "caution": "Some of these results are doubtful; see the notes after them.", "values": {"host_band_gap_eV": 3.96, "stable_charges": [2, 1, 0, -1], "transition_levels": [{"charges": "+2/+1", "above_valence_band_eV": 1.56, "below_conduction_band_eV": 2.4}, {"charges": "+1/0", "above_valence_band_eV": 1.68, "below_conduction_band_eV": 2.28}, {"charges": "0/-1", "above_valence_band_eV": 3.42, "below_conduction_band_eV": 0.54}], "formation_energy_with_fermi_level_at_valence_band_top_eV": {"+3": -1.07, "+2": -1.49, "+1": 0.07, "0": 1.75, "-1": 5.17}, "formation_energy_with_fermi_level_in_mid_gap_eV": 1.75, "growth_for_these_energies": {"favours_the_defect": "most", "chemical_potentials_from_elements_at_0_K_eV": {"Co": 0.0, "Ba": -4.53}, "in_equilibrium_with": ["elemental Co", "solid Co₃O₄ from the Materials Project", "solid Ba₄Ti₁₃O₃₀ from the Materials Project"]}, "unpaired_electrons": {"+2": 3, "+1": 4, "0": 3, "-1": 2}, "capture_of_a_carrier": {"charge_before": 1, "captures": "electron", "zero_phonon_line_eV": 2.28, "relaxation_energy_eV": 0.94, "mean_phonon_energy_meV": 65, "huang_rhys_factor": 14.5, "classical_barrier_to_nonradiative_capture_eV": 0.48, "emission_peak_if_radiative_eV": 1.34, "emission_width_at_300_K_eV": 0.63}}, "structure": {"cell": {"a": 5.68, "c": 6.994}, "sites": [["Ba", "3a", 0, 0, 0], ["Ti", "3a", 0, 0, 0.4865], ["O", "9b", 0.1635, 0.8365, 0.3496]], "relaxed_in": "r²SCAN", "starting_structure": "a measured one from the Crystallography Open Database"}, "ground_state": {"method": "r²SCAN", "program": "our DFT code", "energy_above_hull_meV_per_atom": 0, "magnetic_order": "none"}, "notes_on_the_results": {"notes": ["Aligned by the mean electrostatic potential, HSE06's valence-band top lies 0.71 eV below r²SCAN's, and its conduction-band bottom 0.42 eV above r²SCAN's, whose gap is 2.82 eV with the supercell's settings. Unless it is said below, a deep level stays put while those edges move, so its depth changes by that edge's shift.", "The formation energies and levels are from single points in our DFT code with r²SCAN, at the same k-point, on the structures that VASP relaxed: the perfect cell's and the defect's at charges of +3, +2, +1, 0 and −1. The elements' energies are our DFT code's too, as the chemical potentials are. The structures, the spins, the orbitals that decide which states count and the relaxation that follows a capture are VASP's. So are r²SCAN's own gap and band edges above, and the energy by which the perfect crystal traps a carrier, which therefore compares only roughly with the energies here.", "With r²SCAN, VASP also ran the states that are stable or nearly so in a larger supercell, of 130 atoms whose images lie 12.7 Å apart, but not every run there finished and came to rest. So they all keep the first cell's energies.", "At a charge of +1, with four unpaired electrons and 76% of the atoms' spin on one Co, it has 4 O at 1.91 to 1.93 Å, where Ba had 12 O at 2.78 to 2.93 Å (of which 8 O are now 3.19 to 3.91 Å away), and lies 1.3 Å off the site. At a charge of 0, with three unpaired electrons and 89% of the atoms' spin on one Co, it has 4 O at 2.04 Å, where Ba had 12 O at 2.78 to 2.93 Å (of which 8 O are now 3.11 to 3.80 Å away), and lies 1.1 Å off the site. At a charge of +2, with three unpaired electrons and 75% of the atoms' spin on one Co, it has 4 O at 1.80 Å, where Ba had 12 O at 2.78 to 2.93 Å (of which 8 O are now 3.29 to 4.07 Å away), and lies 1.4 Å off the site. At a charge of −1, with two unpaired electrons and 88% of the atoms' spin on one Co, it has 3 O at 2.04 Å, where Ba had 12 O at 2.78 to 2.93 Å (of which 9 O are now 3.06 to 3.85 Å away), and lies 1.1 Å off the site.", "At a charge of +1 the defect can capture an electron from the conduction-band bottom, which frees 2.28 eV. The atoms then move, by 1.7 amu^½ Å in mass-weighted distance, and give 0.94 eV to phonons, so the emission peaks at 1.34 eV. Of that relaxation, 0.34 eV is the correction for the cell's size, mostly for the ions' polarisation beyond it. The motion and its forces are only those within the cell. By the forces that set off that motion, the phonons' mean energy is 65 meV, and so the Huang–Rhys factor is 15. That makes the band 0.58 eV wide at half its height in the cold, and 0.63 eV at 300 K. The two states' parabolas cross 0.48 eV up, which is the classical barrier to capture without light. Any error in HSE06's gap passes into these energies. Stiff modes rule the phonons' mean energy, so the Huang–Rhys factor is a lower bound. This isn't the light of a transition within Co's own d or f shells, which wasn't calculated. The electron is taken from its band's edge, though by this method it first traps itself in this crystal, by 0.27 eV, which would lower the zero-phonon line by as much. In our tests in GaN, this method's emission peaks were 0.15 to 0.9 eV too low.", "O₂ is taken as no richer than at 1000 K and 1 bar, and all else is at 0 K. With the Fermi level less than 0.74 eV above the valence-band top its energy is below zero, so it would form until it had pushed the Fermi level back.", "The charge +1 is stable by only 0.06 eV, which is within this method's error, so it may not be stable at all. Only the nearest neighbours are listed, so longer bonds may be left out. In such a compound of Ti, HSE06's gap may be too wide as well as too narrow, and the levels' depths err with it. The edges' error also passes into the formation energies of charged states, and of those with a shallow or localised carrier.", "This defect has settled charges or levels only in r²SCAN, so no other functional confirms them."]}, "run_times": {"this_property": ["Our DFT code, r²SCAN single point, 8 runs: from 6 s (5 atoms, 128 k-points) to 80 s (60 atoms, 1 k-point, spin-polarised, charged cell) on 4 vCPUs, summing to 4.8 min.", "Our DFT code, HSE06 single point with band energies (5 atoms, 128 k-points, bands at 2 k-points): 14 s on 16 vCPUs (AMD EPYC).", "Our DFT code, r²SCAN single point with band energies (5 atoms, 250 k-points, bands at 4 k-points): 6 s on 4 vCPUs (AMD EPYC).", "Our DFT code, r²SCAN DFPT Γ-point phonons, permittivity and Born charges with their ground state (5 atoms, 128 k-points, further k-points of its own for the field's response): 19 s on 4 vCPUs (AMD EPYC).", "pydefect, finite-size charge corrections, 49 runs: 1 to 4 s each on 4 vCPUs (AMD EPYC), summing to 92 s.", "Its runs, timed or not, include those on the perfect crystal, and any on an element, but not those behind its hull of competing phases."]}}